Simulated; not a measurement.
{"formula": "MnFe3B4", "space_group": "Pmm2", "property": "phonon-limited electrical resistivity", "method": {"name": "Harmonic phonons and their coupling to each spin's electrons by linear response in PBEsol, without spin–orbit coupling, and then the Boltzmann equation with the spins held in the ground state's order, whose result our own script scales to the converged plasma energies", "program": "dft", "known_error": "It leaves out magnons and disorder of the spins, and in our tests it gave 0.24 to 0.79 times the measured resistivities of seven magnets that are ordered at 300 K, and Fe's current a polarisation of 21%, against 77% measured in a film (arXiv:2412.20531)."}, "notes": ["The mesh of phonons stands for a supercell 11 Å wide.", "The resistivity that is given without an axis is the inverse of the conductivity's mean over directions, any mean free path is a mean too, and each plasma energy a root mean square.", "The current is shared between the spins by Ziman's formula, as if only phonons scattered, and no collision flipped a spin.", "Magnons and disorder of the spins are left out. They add to the resistivity and mix the two spins' currents, the more so the nearer the ordering temperature is, which isn't calculated here.", "A magnet's phonons are interpolated plainly, with no correction from the mesh for the Fermi surface, which can put λ a fifth or more off.", "These numbers are for spins that are held in order, which can itself make directions differ. If the real crystal orders only below 300 K, or not at all, then at 300 K its current isn't polarised, and any disordered moments may scatter more than the phonons do.", "It's in PBEsol since we don't run r²SCAN's linear response on magnets.", "The remaining notes are on the crystal's structure and ground state.", "r²SCAN puts the magnetic metals Cr, Fe and Co too low in energy beside many of their compounds, so one that has been made can seem unstable, most of all where that element is among its competing phases.", "r²SCAN can give a metal moments that are too large, or that the real one lacks, and can choose the wrong order."], "caution": "Some of these results are doubtful; see the notes after them.", "values": {"resistivity_300K_microohm_cm": 36, "resistivity_by_axis_300K_microohm_cm": {"a": 23, "b": 38, "c": 73}, "current_weighted_mean_free_path_300K_nm": 5.5, "currents_spin_polarisation_towards_the_majority_percent": 42, "largest_size_of_that_polarisation_along_any_direction_percent": 44, "carriers_by_spin": {"majority": {"plasma_energy_eV": 2.4, "states_at_fermi_level_per_eV_per_atom": 0.16, "electron_phonon_coupling_lambda": 0.3, "transport_electron_phonon_coupling": 0.3}, "minority": {"plasma_energy_eV": 2.8, "states_at_fermi_level_per_eV_per_atom": 0.38, "electron_phonon_coupling_lambda": 0.83, "transport_electron_phonon_coupling": 0.96}}}, "structure": {"cell": {"a": 2.926, "b": 2.935, "c": 7.627}, "sites": [["Mn", "1a", 0, 0, 0], ["Fe", "1b", 0, 0.5, 0.4998], ["Fe", "1c", 0.5, 0, 0.2937], ["Fe", "1d", 0.5, 0.5, 0.7914], ["B", "1a", 0, 0, 0.7121], ["B", "1b", 0, 0.5, 0.2133], ["B", "1c", 0.5, 0, 0.5802], ["B", "1d", 0.5, 0.5, 0.0807]], "relaxed_in": "r²SCAN", "starting_structure": "a guess, made by putting other elements into another crystal's structure, and relaxing or resizing it with learned potentials"}, "ground_state": {"method": "r²SCAN", "program": "dft", "energy_above_hull_meV_per_atom": 2, "magnetic_order": "ferromagnetic"}, "notes_on_the_results": {"notes": ["The values aren't for the structure given, but for the one to which it relaxes again in PBEsol, where its volume is 4.6% smaller and its cell's proportions change by 3%. The moments within its atoms' spheres are 39% below the ground state's, and its net moment is 5.17 μB per formula unit, against the ground state's 8.29.", "Any mean free path isn't scaled to the converged plasma energies, and its convergence wasn't checked. With an eighth of the points on the mesh for the Fermi surface, the resistivity differs by up to 4%. For any spin that carries much of the current, the full mesh's density of states is within 3% of the converged one. The phonons' own mesh wasn't refined. At q = (0, 0, 0.5), q = (0, 0.5, 0), q = (0, 0.5, 0.5), q = (0.5, 0, 0), q = (0.5, 0, 0.5) and q = (0.5, 0.5, 0) in the reciprocal axes of the cell that is given, where a distortion would double the primitive cell, the phonons are merely interpolated, so an instability there could be missed."]}, "run_times": {"this_property": ["PBEsol single point, 2 runs (8 atoms, spin-polarised): 8 s (128 k-points) and 23 s (1,430 k-points) on 4 vCPUs (AMD EPYC).", "PBEsol relaxation (8 atoms, 616 k-points, spin-polarised, 6 steps): 13 s on 16 vCPUs (AMD EPYC).", "PBEsol DFPT electron–phonon coupling with its ground state and Boltzmann resistivity (8 atoms, 486 k-points, 18-point q-mesh, 9,216-point fine k- and q-mesh, spin-polarised): 32 min on 60 vCPUs (Intel Xeon).", "Together these used 32 vCPU-hours."]}}